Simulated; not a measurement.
{"formula": "CaPuBr6", "space_group": "R-3", "property": "Bader charges", "method": {"name": "r²SCAN+U (U = 1 eV on Pu), with Bader's analysis of the density", "program": "our DFT code", "known_error": "In our tests on over 100 crystals, our DFT code's and VASP's mean charges of an element differed by 0.01 e in the median, and by about 0.3 e at most, in perchlorates, where our DFT code's match a calculation with all the electrons."}, "notes": ["A Bader charge is not an oxidation state: in a salt it's usually smaller, and in an alloy it also counts how the atoms share the space.", "Our own script averages the atoms' charges, and gives any maximum of the density on a bond between two like atoms of a non-metal or metalloid to those atoms.", "The values leave out spin–orbit coupling.", "The remaining notes are on the crystal's structure and ground state.", "r²SCAN+U can choose the wrong magnetic order, or give one to a crystal that really has none."], "caution": "The crystal's structure or ground state is in some doubt; see the notes after the results.", "structure": {"cell": {"a": 6.935, "c": 19.76}, "sites": [["Ca", "3a", 0, 0, 0], ["Pu", "3b", 0, 0, 0.5], ["Br", "18f", -0.008, 0.3185, 0.5827]], "relaxed_in": "r²SCAN+U (U = 1 eV on Pu)", "starting_structure": "a calculated one from the Alexandria database"}, "values": {"mean_charges_e": {"Ca": 1.59, "Pu": 2.13, "Br": -0.62}, "mean_basin_volumes_Å3": {"Ca": 14.2, "Pu": 19.3, "Br": 39.8}}, "ground_state": {"method": "r²SCAN+U", "program": "our DFT code", "energy_above_hull_meV_per_atom": 23, "magnetic_order": "ferromagnetic", "kind_of_order_is_decided_in_this_method": false}, "notes_on_the_results": {"notes": ["The remaining notes are on the crystal's structure and ground state.", "The ground state's moments on plutonium are the spins alone, without the orbital moments that spin–orbit coupling brings. The real moments on plutonium, and their order, may be quite different, or they may vanish.", "The magnetic order is undecided, since the lowest states are too close to rank with confidence.", "The gap depends on the order: in r²SCAN+U and on the same k-points, another state, with opposed spins and no net moment, has a gap that is 0.10 eV wider."]}, "run_times": {"this_property": ["Our DFT code, r²SCAN+U single point with Bader charges (8 atoms, 200 k-points, spin-polarised): 28 s on 16 vCPUs (Intel Xeon)."]}}